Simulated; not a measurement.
{"formula": "CaBi2", "space_group": "Cmcm", "property": "relaxed structure and ground state", "method": {"name": "SCAN", "program": "VASP 6.6.1", "in_general": "The crystal is relaxed with density functional theory in VASP, a plane-wave PAW code, using SCAN, a meta-GGA functional, with spin. DFT starts from a learned potential's guess (PET-MAD or PET-OMat) where that lies near the starting structure, and from the starting structure too where the guess goes far. A few collinear magnetic orders are tried wherever a moment survives, and the relaxation keeps the starting symmetry unless such an order lowers it. All this is at 0 K, for perfectly ordered crystals, without zero-point energy, spin–orbit coupling, a Hubbard U or long-range dispersion forces. VASP gives the energies, forces and stresses, and our own optimiser moves the atoms and the cell, with the stress corrected for the finite cutoff."}, "structure": {"cell": {"a": 4.727, "b": 17.027, "c": 4.535}, "sites": [["Ca", "4c", 0, 0.0996, 0.25], ["Bi", "4c", 0, 0.4355, 0.25], ["Bi", "4c", 0, 0.7407, 0.25]], "relaxed_in": "SCAN", "starting_structure": "a measured one from the Crystallography Open Database", "before_relaxation": {"space_group": "Cmcm", "cell": {"a": 4.697, "b": 17.069, "c": 4.613}, "sites": [["Ca", "4c", 0, 0.0974, 0.25], ["Bi", "4c", 0, 0.4342, 0.25], ["Bi", "4c", 0, 0.7449, 0.25]]}}, "values": {"volume_Å3_per_atom": 30.41, "density_g_per_cm3": 8.34, "formation_energy_eV_per_atom": -0.61, "band_gap_eV": 0.0, "magnetic_order": "none"}, "measured": ["Measured at an unlisted temperature: a = 4.697 Å, b = 17.069 Å and c = 4.613 Å (Winiarski et al., Physical Chemistry Chemical Physics, 2016; COD 7226121). The relaxed volume is 1.3% smaller. In the measured cell, the relaxed fractional coordinates put every atom within 0.08 Å of its measured place."], "notes_on_the_results": {"notes": ["Relaxed CaBi₂: space group Cmcm, 6 atoms in the primitive cell, 30.41 Å³ per atom, 8.34 g/cm³", "Neighbours: Ca has 10 Bi at 3.33 to 3.66 Å and 2 Ca at 4.08 Å. Bi1 has 2 Bi at 3.16 Å and 6 Ca (4 at 3.33 and 2 at 3.66 Å). Bi2 has 4 Bi at 3.29 Å and 4 Ca (2 at 3.37 and 2 at 3.54 Å).", "Formation energy: −0.610 eV per atom, from fcc Ca (space group Fm-3m) and rhombohedral Bi (space group R-3m).", "Magnetism: no moments survive from a start with parallel spins.", "Band gap (SCAN): none, so it is a metal. The density of states at the Fermi level, averaged over about 0.1 eV, is 0.30 per eV per atom."]}, "run_times": {"this_calculation": ["VASP, SCAN single point, 2 runs (6 atoms): 2.2 min (32 k-points, spin-polarised, light settings) and 3.9 min (280 k-points) on 4 vCPUs (Intel Xeon).", "The learned potential PET-OMat, finite-difference Hessian to precondition DFT's relaxation (6 atoms): 12 s on 4 vCPUs (AMD EPYC).", "VASP, SCAN relaxation (6 atoms, 120 k-points, 5 steps): 5.8 min on 16 vCPUs (AMD EPYC).", "VASP, SCAN single point with band energies (6 atoms, 280 k-points, bands at 116 k-points): 4.9 min on 16 vCPUs (AMD EPYC).", "Together these used 3.3 vCPU-hours."]}}